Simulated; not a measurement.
{"formula": "FeAsSe", "space_group": "P2_1/c", "property": "dielectric response", "method": {"name": "r²SCAN perturbation theory, at 0 K", "program": "our DFT code"}, "notes": ["In our tests on crystals that have gaps under 1.5 eV and no Pb or Bi, the electronic permittivity was up to 40% off.", "The indices and the reflectance, at normal incidence, hold well below the gap and above the vibrations, and the polarisability is by Clausius and Mossotti's relation. A single permittivity is a mean over directions, and the single index and the reflectance follow from the mean electronic permittivity. The principal indices are listed lowest first, and the birefringence is their spread.", "Tensors have x along a and y in the plane of a and b, and a Born tensor is that of the atom at its site's listed position, with a row for each direction of the field.", "The listed frequencies are harmonic, at Γ and transverse, with each degenerate set given once. Stability away from Γ wasn't calculated."], "caution": "Some of these results are doubtful; see the notes after them.", "values": {"static_permittivity": 33.5, "electronic_permittivity": 23.0, "ionic_permittivity": 10.4, "refractive_index": 4.8, "principal_refractive_indices": [4.765, 4.809, 4.827], "birefringence": 0.062, "reflectance_below_the_gap": 0.429, "electronic_polarisability_Å3_per_formula_unit": 9.89, "static_permittivity_tensor": [[33.0, 0, 0.7], [0, 32.0, 0], [0.7, 0, 35.5]], "electronic_permittivity_tensor": [[22.7, 0, 0], [0, 23.3, 0], [0, 0, 23.1]], "born_charges_e": [{"site": "Fe", "mean": -5.74, "tensor": [[-5.82, -0.1, -0.23], [-0.22, -5.21, 0.37], [-0.08, 0.1, -6.2]]}, {"site": "As", "mean": 3.28, "tensor": [[3.24, 0.24, 0.52], [0.33, 2.97, -0.29], [-0.19, 0.05, 3.62]]}, {"site": "Se", "mean": 2.47, "tensor": [[2.58, 0.27, -0.29], [0.34, 2.24, -0.35], [0.28, -0.26, 2.58]]}], "infrared_active_frequencies_cm-1": [158, 165, 204, 205, 208, 230, 232, 241, 244, 262, 277, 279, 290, 329, 346], "permittivity_that_each_adds": [0.08, 0.18, 0.06, 0.0, 0.91, 0.26, 0.05, 0.53, 0.0, 0.04, 1.51, 0.57, 3.49, 1.95, 0.79], "other_optical_frequencies_cm-1": [124, 124, 161, 164, 174, 185, 209, 213, 215, 243, 257, 267, 279, 290, 298, 301, 323, 324], "highest_polar_longitudinal_frequency_cm-1": 374}, "structure": {"cell": {"a": 5.897, "b": 5.838, "c": 5.937, "beta": 112.9}, "sites": [["Fe", "4e", 0.2242, 0.0002, 0.2091], ["As", "4e", 0.3571, 0.6362, 0.123], ["Se", "4e", 0.1558, 0.1313, 0.8218]], "relaxed_in": "r²SCAN", "starting_structure": "a calculated one from the Materials Project"}, "ground_state": {"method": "r²SCAN", "program": "our DFT code", "energy_above_hull_meV_per_atom": 82, "magnetic_order": "none"}, "repeats": [{"of": "the dielectric response", "report": ["The electronic permittivity wasn't repeated. In r²SCAN the least direct gap is only 0.74 eV, and under 1 eV VASP's response needs more k-points than we give it time for. The repeat of the ions' part gave nothing.", "The Born charges weren't repeated either, so only the lowest and highest transverse frequencies count as repeated.", "VASP calculated the vibrations at Γ from displacements in r²SCAN, for the crystal as our DFT code relaxed it.", "Optical vibrations at Γ run from 124 to 347 cm⁻¹, and number 33. The lowest one's kinetic energy is 48% As and 43% Se, and the highest one's 70% Fe and 28% Se. In a polar crystal these are the transverse frequencies."], "run_times": {"this_calculation": ["Our DFT code, r²SCAN DFPT Γ-point phonons with their ground state (12 atoms, 192 k-points): 3.2 min on 16 vCPUs (Intel Xeon)."]}}], "notes_on_the_results": {"notes": ["The k-mesh may be coarse for the vibrations. It wasn't refined further, since a small error in their forces would change the static permittivity by under 4%.", "The least direct gap is only 0.74 eV in r²SCAN, whose gaps are usually too narrow, so the electronic permittivity and the figures that grow with it may be too large. In our tests r²SCAN's ε∞ was 7% above measurement in GaAs, but 29% in Cu₂O, whose band edge has d states.", "Of the 10.4 that the ions add to the mean permittivity, 3.49 comes from the vibration at 290 cm⁻¹ (kinetic energy 74% Fe, 14% Se and 11% As), 1.95 from that at 329 cm⁻¹ (61% Fe and 38% Se) and 1.51 from that at 277 cm⁻¹ (75% Fe and 19% Se). The lowest vibration that adds 0.1 or more is at 165 cm⁻¹ (59% As and 31% Se), and adds 0.18. The polar vibrations' mean frequency, weighted by what each adds and taken over inverse squares, is 274 cm⁻¹.", "The lowest optical vibration's kinetic energy is 48% As and 42% Se, and the highest one's 70% Fe and 29% Se.", "The structure's symmetry forbids piezoelectricity.", "The remaining notes are on the crystal's structure and ground state.", "At its size, the gap in r²SCAN is typically 20 to 40% too narrow, by our tests, and can be under half the real one."], "on_the_method": {"known_error": "In our tests against measurements, in r²SCAN, electronic permittivities over 5, in transition metals' compounds, were typically 16% too high (12 crystals), and static ones from 20 to 40 were 16% off (20, mostly measured at room temperature)."}}, "run_times": {"this_property": ["Our DFT code, r²SCAN DFPT Γ-point phonons, permittivity and Born charges with their ground state (12 atoms, 192 k-points, further k-points of its own for the field's response): 84 s on 16 vCPUs (AMD EPYC)."]}}